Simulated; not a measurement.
{"formula": "BaSrCaSeO6", "space_group": "F-43m", "property": "Seebeck coefficient against doping and temperature", "of": {"carriers": "holes"}, "method": {"name": "Boltzmann equation at a constant relaxation time, on HSE06's bands with spin–orbit coupling, as our own script fitted them to its levels and r²SCAN's", "program": "The DFT code and BoltzTraP2 26.3.1", "known_error": "In our only tests with gaps over 1 eV in r²SCAN, on three oxides and TiCoSb, whose gaps reach 2.2 eV, it fell short of all 14 measured coefficients, typically by a third."}, "notes": ["BoltzTraP2 interpolated the bands from 66 k-points that symmetry leaves distinct, and misses further points near the edges by about 1 meV.", "Each mass is that of one parabolic band with as many holes and the same conductivity or Seebeck coefficient.", "While one sign of carrier conducts, the coefficient depends on how the relaxation time changes with energy, and not on its length. The second set of values has scattering in proportion to the density of states, which in doped crystals missed measurements by more, nearly always falling short, and sometimes had the wrong sign.", "Doping only moves the Fermi level in the static crystal's bands, which is crude at 10²¹ per cm³. Phonon drag and polarons are left out, and whether the crystal can be so doped or so heated isn't calculated.", "The remaining notes are on the crystal's structure and ground state.", "The gap in r²SCAN is typically 20 to 30% too narrow, by our tests."], "caution": "Some of these results are doubtful; see the notes after them.", "structure": {"cell": {"a": 8.111}, "sites": [["Ba", "4a", 0, 0, 0], ["Sr", "4b", 0.5, 0.5, 0.5], ["Ca", "4c", 0.25, 0.25, 0.25], ["Se", "4d", 0.75, 0.75, 0.75], ["O", "24g", 0.5273, 0.25, 0.25]], "relaxed_in": "r²SCAN", "starting_structure": "a calculated one from the Materials Project"}, "values": {"net_doping_per_cm3": [1e+18, 1e+19, 1e+20, 1e+21], "seebeck_coefficient_microvolt_per_K": {"300 K": [747, 548, 352, 168], "600 K": [821, 622, 424, 228], "900 K": [853, 654, 456, 258]}, "seebeck_coefficient_with_scattering_by_density_of_states_microvolt_per_K": {"300 K": [673, 475, 284, 131], "600 K": [783, 585, 388, 200], "900 K": [828, 629, 431, 236]}, "conductivity_over_relaxation_time_1e18_per_ohm_m_s": {"300 K": [0.012, 0.12, 1.2, 12], "600 K": [0.011, 0.11, 1.1, 11], "900 K": [0.0097, 0.097, 0.97, 9.4]}, "fermi_level_below_the_valence_band_top_eV": {"300 K": [-0.15, -0.09, -0.03, 0.04], "600 K": [-0.37, -0.25, -0.13, 0.0], "900 K": [-0.6, -0.42, -0.24, -0.05]}, "conductivity_mass_in_electron_masses": {"300 K": [2.4, 2.4, 2.4, 2.4], "600 K": [2.6, 2.6, 2.6, 2.6], "900 K": [2.9, 2.9, 2.9, 3.0]}, "seebeck_mass_in_electron_masses": {"300 K": [7.1, 7.1, 7.2, 7.3], "600 K": [6.3, 6.3, 6.3, 6.1], "900 K": [5.4, 5.4, 5.4, 5.2]}, "highest_power_factor_over_relaxation_time_1e10_W_per_m_K2_s": {"300 K": 33, "600 K": 55, "900 K": 63}, "doping_at_that_power_factor_per_cm3": {"300 K": 1e+21, "600 K": 1e+21, "900 K": 1e+21}, "seebeck_coefficient_at_that_power_factor_microvolt_per_K": {"300 K": 168, "600 K": 228, "900 K": 258}, "gap_of_these_bands_eV": 4.47}, "ground_state": {"method": "r²SCAN", "program": "dft", "energy_above_hull_meV_per_atom": 10, "magnetic_order": "none"}, "notes_on_the_results": {"notes": ["The bands are r²SCAN's, corrected by a fit to HSE06's own levels at 52 k-points. Near the edges the fit misses a point that is left out of it by about 1 meV, on average.", "The bands have a gap of 4.47 eV, against a gap of 3.27 eV in r²SCAN with spin–orbit coupling.", "Within 0.3 eV of their top, the valence bands have maxima at Γ (one valley, shared by 2 bands) and at Γ (one valley, 0.02 eV lower).", "The highest power factor is sought among the dopings of 10¹⁷ to 10²¹ per cm³ that give the coefficient the carriers' own sign, and leave the Fermi level within 0.5 eV of the gap. At 300, 600 and 900 K it is still rising at one of those limits.", "The remaining notes are on the crystal's structure and ground state.", "Learned potentials relaxed some other structures of this formula and put them higher, and DFT didn't calculate them, so one may still be lower."]}, "run_times": {"this_property": ["r²SCAN+SOC single point with band energies, 5 runs (10 atoms, 4×4×4 k-mesh): from 17 s (bands at 2 k-points) to 35 s (bands at 20 k-points) on 4 vCPUs (Intel Xeon), summing to 2.0 min.", "r²SCAN+SOC single point with band energies (10 atoms, 4×4×4 k-mesh, bands at 59 k-points): 18 s on 16 vCPUs (Intel Xeon).", "Gaussian-process model of a hybrid's correction to the bands, 3 runs: 1 to 2 s each on 4 vCPUs (AMD EPYC), summing to 4 s.", "HSE06+SOC single point with band energies, 2 runs (10 atoms, 3×3×3 k-mesh, light settings): 1.7 min (bands at 20 k-points) and 2.0 min (bands at 28 k-points) on 16 vCPUs.", "BoltzTraP2, band interpolation and Boltzmann transport (10 atoms, 14 bands, 66 irreducible k-points): 8 s on 4 vCPUs (AMD EPYC).", "BoltzTraP2, band interpolation and search for valleys (10 atoms, 14 bands, 66 irreducible k-points): 4 s on 4 vCPUs (AMD EPYC).", "Together these used 74 vCPU-minutes."]}}